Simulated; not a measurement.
{"formula": "Cu12Ga3Al", "space_group": "P4/mmm", "property": "plasma frequency and Fermi velocity", "method": {"name": "r²SCAN", "program": "The DFT code and BoltzTraP2 26.3.1", "known_error": "In our tests on 28 metals, its plasma frequencies missed the measured ones by 13% in the median and were mostly too high, most of all in the magnets Fe and FeSn, at 1.7 and 2.6 times the measured."}, "notes": ["BoltzTraP2 interpolated the bands from 1710 irreducible k-points. The sums over the Fermi surface are at 300 K, without spin–orbit coupling. The plasma frequency is Drude's, unscreened. All electrons are taken to have one mean free path λ, which isn't calculated. Correlations that make electrons heavier are left out."], "structure": {"cell": {"a": 3.654, "c": 14.526}, "sites": [["Cu", "1a", 0, 0, 0], ["Cu", "1b", 0, 0, 0.5], ["Cu", "2g", 0, 0, 0.2498], ["Cu", "4i", 0, 0.5, 0.1251], ["Cu", "4i", 0, 0.5, 0.3755], ["Ga", "1c", 0.5, 0.5, 0], ["Ga", "2h", 0.5, 0.5, 0.2504], ["Al", "1d", 0.5, 0.5, 0.5]], "relaxed_in": "r²SCAN", "starting_structure": "a calculated one from the Alexandria database"}, "values": {"plasma_frequency_eV": 8.19, "rms_fermi_velocity_1e5_m_per_s": 10.6, "resistivity_times_mean_free_path_1e-16_ohm_m2": 8.07, "lowest_plasma_frequency_eV": 8.18, "highest_plasma_frequency_eV": 8.19, "resistivity_times_mean_free_path_along_best_axis_1e-16_ohm_m2": 8.04, "resistivity_times_mean_free_path_along_worst_axis_1e-16_ohm_m2": 8.14}, "ground_state": {"method": "r²SCAN", "program": "dft", "energy_above_hull_meV_per_atom": 10, "magnetic_order": "none"}, "notes_on_the_results": {"notes": ["The plasma frequency is 8.19 eV in the ab plane and 8.18 along c, with a root mean square of 8.19. On their own k-mesh, these sums have 0.28 states per eV and atom at the Fermi level.", "The resistivity times λ is 8.04 × 10⁻¹⁶ Ω m² in the ab plane and 8.14 along c, with a harmonic mean of 8.07."]}, "run_times": {"this_property": ["r²SCAN single point with band energies, 12 runs (16 atoms, 256 k-points): from 11 s (bands at 112 k-points) to 83 s (bands at 320 k-points) on 16 vCPUs, summing to 7.1 min.", "BoltzTraP2, band interpolation and Boltzmann transport, 5 runs (16 atoms, 9 bands): from 18 s (56 irreducible k-points) to 48 s (1,710 irreducible k-points) on 4 vCPUs (AMD EPYC), summing to 2.4 min.", "Together these used 2.1 vCPU-hours."]}}